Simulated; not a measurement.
{"formula": "Sr3YZn4", "space_group": "P4/mmm", "property": "optical response and colour of a metal", "method": {"name": "r²SCAN", "program": "dft", "known_error": "In our tests on 21 metals, its reflectance near 633 nm missed the measured one by 4 percentage points in the median, but by 19 to 28 in copper, TiN and AuAl₂, and in an earlier test by 38 in VN."}, "notes": ["The spectrum is that of independent particles, without local fields or spin–orbit coupling. The free electrons' damping isn't calculated, but taken as 0.1 eV. The transitions between bands are smeared by 0.1 eV, and their lifetimes, which would smooth peaks and dips, are left out.", "A reflectance is a flat surface's at normal incidence, and the colour is that of its mirror reflection in daylight. They and ε are means over polarisations. The film is free-standing and has that mean ε, and the sunlight is AM1.5G. The sphere is far smaller than the wavelength, and a value for a range is a mean over photon energy.", "The lowest plasmon is taken as the first energy at which ε₁ rises through zero with an ε₂ under 2, or under 5 if that zero is sharp. The strongest peak of energy loss can lie far higher. Over 8 eV ε₁ often grazes zero, so the plasmon can be many eV wide, and another zero could have counted. Its energy hasn't been tested against measurement."], "values": {"unscreened_plasma_energy_of_free_electrons_eV": 3.81, "least_unscreened_plasma_energy_over_polarisations_eV": 1.89, "polarisation_of_plasmon_and_onset": "across c", "lowest_plasmon_eV": 11.29, "interband_onset_eV": null, "reflectance_percent": {"450 nm": 56, "550 nm": 53, "633 nm": 56, "650 nm": 57}, "permittivity_at_633_nm": {"ε1": -5.2, "ε2": 11}, "interband_ε2": {"0.5 eV": 94, "0.75 eV": 54, "1 eV": 22, "1.25 eV": 16, "1.5 eV": 13, "2 eV": 11, "3 eV": 6.2, "5 eV": 4.9}, "plasmonic_quality_−ε1/ε2_at_633_nm": 0.47, "colour_CIELAB": {"L*": 78, "a*": 1, "b*": -2, "C*": 2}, "sunlight_absorbed_by_an_opaque_piece_percent": 36, "daylight_through_a_10_nm_film_percent": 36, "width_of_hyperbolic_range_eV": 0.0, "absorption_of_a_small_sphere_in_water_um2_per_um3": {"400 to 700 nm": 29, "700 to 1350 nm": 7.3}, "mean_interband_ε2_from_800_to_2500_nm": 36}, "structure": {"cell": {"a": 3.793, "c": 15.192}, "sites": [["Sr", "1a", 0, 0, 0], ["Sr", "2g", 0, 0, 0.26], ["Y", "1b", 0, 0, 0.5], ["Zn", "2h", 0.5, 0.5, 0.1284], ["Zn", "2h", 0.5, 0.5, 0.4016]], "relaxed_in": "r²SCAN", "starting_structure": "a calculated one from the Alexandria database"}, "ground_state": {"method": "r²SCAN", "program": "dft", "energy_above_hull_meV_per_atom": 69, "magnetic_order": "none"}, "notes_on_the_results": {"notes": ["The free electrons' plasma energy is 3.81 eV (4.5 across c and 1.9 along c). The plasmon is given for light polarised across c, where the crystal conducts best. With the transitions between bands, the lowest plasmon lies at 11.29 eV, where that polarisation's ε₁ rises through zero and ε₂, with the free electrons' part, is 0.39.", "For light polarised across c, the ε₂ of the transitions between bands is already over 1 at 0.3 eV, the lowest energy that is looked at, so no onset is given. A clear window, in which it stays under 1 just above the plasmon, is looked for only where the plasmon lies under 5 eV.", "The absorption of a small sphere of it in water has no strong, clear peak between 0.5 and 5 eV, but rises to 99 μm² per μm³ by 5 eV. The sphere's plasmon needs ε₁ near −3.5 and a small ε₂.", "From 3.92 eV to 4.22 eV, ε₁ is negative for one polarisation and positive for another, and that is the widest of several such stretches. But to count as hyperbolic it has to be larger in size than ε₂ in both, and no such range is 0.05 eV wide. Within that stretch it comes nearest at 4.08 eV, where ε is −1.4 + 4.1i across c and 0.68 + 6.0i along c."]}, "run_times": {"this_property": ["r²SCAN single point with independent-particle optics (8 atoms, 256 k-points, 128-point k-mesh for the optics, 129 bands, k·p interpolation between the k-points): 72 s on 4 vCPUs (AMD EPYC)."]}}